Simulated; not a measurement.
{"material": "amorphous As₂₇Sb₂₃Si₁₈Te₃₂", "family": "selector and phase-change alloys", "design": {"base": "Te", "second": "As", "second_percent": 27, "third": "Si", "third_percent": 18, "fourth": "Sb", "fourth_percent": 23}, "nominal_atomic_percent": {"As": 27.0, "Sb": 23.0, "Si": 18.0, "Te": 32.0}, "method": "A learned potential (a NEP) cooled 6 melts of about 100 atoms (starting temperature 1200 K) at 0.7 K/ps, under 0.3 GPa, and another, PET-MAD, annealed them. r²SCAN+rVV10 then relaxed each glass's atoms and volume at 0 K. The melts were cooled under a load, which was chosen to bring six trial glasses near their measured densities. So fast a quench leaves more disorder than a real glass has, and the composition may really crystallise or unmix. VASP then calculated the cells in r²SCAN+rVV10 at one k-point, without spin. A cell counts as relaxed if no force is over 0.15 eV/Å. A learned potential proposes how the ions follow a strain or a field, and directions in which it slides are pinned. That can leave one cell's modulus a fifth too high. The moduli are Voigt's averages, an upper bound. Neighbours are counted within 0.4 Å of the sum of their covalent radii but not across four-membered rings, and their means are over the atoms. The mean bond length averages each kind of bond's median. The formation energy is from the elements' crystals and molecules, whose runs had their own cutoff and k-meshes, with no correction. The electrons' responses are plain r²SCAN's. The spectrum is of independent electrons on a finer mesh, with the empty bands raised by HSE06's shift. Tauc's line is fitted where α is 100,000 to 400,000 per cm. The index is at 1550 nm, from that spectrum alone. The index leaves out the defects' absorption, below the Tauc gap or under 0.25 eV in r²SCAN. A nearly gapless cell's index can be a fifth from the others'.", "check_against_measurements": {"summary": "Against measurements on chalcogenide films and glasses, this method's mean error, and its root-mean-square error in a change, were: density 3% low and 4% (32 cases, and 1 with no value); Young's modulus 14% low and 20% (32 cases); index 7% high and 11% (18 cases); dielectric constant κ 4% high and 24% (8 cases, and 2 with no value); Tauc gap 22% low and 29% (27 cases). Over amorphous materials of all sorts, they were 1% high and 2% for 50 bond lengths, and 1% high and 13% for 53 coordination numbers. Between like materials the Tauc gap did no better than predicting no change. There were too few cases to judge dielectric constant κ. No formation energy or thermal conductivity was compared.", "properties": {"density": {"bar": "met", "least_change_taken_as_resolved": "10%"}, "Young's modulus": {"bar": "missed, with an error in a change of 20%, against a bar of 13% and 44% for predicting no change", "least_change_taken_as_resolved": "22%"}, "refractive index": {"bar": "missed, with an error in a change of 11%, against a bar of 3.5% and 22% for predicting no change", "least_change_taken_as_resolved": "13%"}, "mean bond length": {"bar": "missed, with an error in a change of 2.7% among films, against a bar of 2% and 22% for predicting no change", "least_change_taken_as_resolved": "4%"}, "mean coordination number": {"bar": "missed, with an error in a change of 13% (15% among films), against a bar of 10% and 69% for predicting no change", "least_change_taken_as_resolved": "17%"}}, "failed": {"Tauc gap, between like materials": "an error in a change of 29%, against a bar of 9% and 24% for predicting no change"}}, "remarks": ["Tauc's line is fitted to the cells' mean r²SCAN spectrum of independent electrons, raised by that much, where α is 100,000 to 400,000 cm⁻¹."], "caution": "Some of these results are doubtful; see the notes after them.", "density_g_per_cm3": {"mean": 5.043, "standard_error": 0.023, "cells": 6}, "youngs_modulus_gpa": {"mean": 24.815, "standard_error": 0.973, "cells": 6}, "refractive_index": {"mean": 4.256, "standard_error": 0.108, "cells": 4}, "static_dielectric_constant": {"mean": 23.88, "standard_error": 1.428, "cells": 4}, "tauc_gap_ev": {"mean": 0.699, "standard_error": 0.057, "cells": 4}, "mean_coordination": {"mean": 2.91, "standard_error": 0.011, "cells": 6}, "mean_bond_length_angstrom": {"mean": 2.622, "standard_error": 0.003, "cells": 6}, "formation_energy_ev_per_atom": {"mean": 0.052, "standard_error": 0.004, "cells": 6}, "reuss_lower_bound_on_youngs_modulus_gpa": 21.999, "neighbours": {"As": {"As": {"number": 0.802, "median_distance_angstrom": 2.495}, "Sb": {"number": 0.679, "median_distance_angstrom": 2.701}, "Si": {"number": 1.321, "median_distance_angstrom": 2.395}, "Te": {"number": 0.259, "median_distance_angstrom": 2.653}}, "Sb": {"As": {"number": 0.797, "median_distance_angstrom": 2.701}, "Sb": {"number": 0.652, "median_distance_angstrom": 2.927}, "Si": {"number": 0.217, "median_distance_angstrom": 2.635}, "Te": {"number": 1.42, "median_distance_angstrom": 2.876}}, "Si": {"As": {"number": 1.981, "median_distance_angstrom": 2.395}, "Sb": {"number": 0.278, "median_distance_angstrom": 2.635}, "Si": {"number": 0.407, "median_distance_angstrom": 2.351}, "Te": {"number": 1.333, "median_distance_angstrom": 2.538}}, "Te": {"As": {"number": 0.219, "median_distance_angstrom": 2.653}, "Sb": {"number": 1.021, "median_distance_angstrom": 2.876}, "Si": {"number": 0.75, "median_distance_angstrom": 2.538}, "Te": {"number": 0.052, "median_distance_angstrom": 2.895}}}, "spectrum": {"note": "Near and below the gap it includes the defect states that so fast a quench leaves.", "photon_energy_ev": [0.2, 0.7, 1.2, 1.7, 2.2, 2.7, 3.2, 3.7], "epsilon_2": [0.0, 2.14, 6.099, 10.352, 13.684, 15.126, 15.064, 14.397]}, "notes_on_the_results": {"remarks": ["Cell 3's response to a field is kept, but is doubtful. Its gap in r²SCAN is under 0.25 eV on the spectrum's finer mesh, and defect levels often inflate such a cell's ε∞, which here is 16.4.", "Where a cell's gap on that mesh is over 0.25 eV, ε∞ is 14.9, 15.6, 13.0.", "HSE06's highest filled and lowest empty levels at Γ, which may be a defect's, lie 0.73, 0.76, 0.64, 0.82 eV apart in the cells. It puts the six levels on each side of the gap 0.30 eV further apart, on average, than r²SCAN does.", "The cells' own indices are 4.185, 4.361, 4.492, 3.985, and those cells' mean density is 5.043 g/cm³.", "These cells' mean spectrum absorbs at the index's wavelength (α is about 20,000 cm⁻¹), so that figure is the real part."]}, "run_times": ["melt and quench on a learned NEP in LAMMPS, and an anneal on PET-MAD-S 1.6, 6 runs (100 atoms): 1,085 to 1,538 s each on 4 vCPUs (AMD EPYC).", "r²SCAN+rVV10 relaxation in VASP, 6 runs (100 atoms): 432 to 1,035 s each on 16 vCPUs (AMD EPYC, Intel Xeon).", "r²SCAN response to a field in VASP, 4 runs (100 atoms): 2,628 to 4,319 s each on 16 vCPUs (AMD EPYC).", "r²SCAN+rVV10 force constants in VASP, 4 runs (100 atoms): 424 to 1,214 s each on 16 vCPUs (AMD EPYC).", "r²SCAN+rVV10 elastic constants in VASP, 6 runs (100 atoms): 762 to 1,312 s each on 16 vCPUs (AMD EPYC).", "HSE06 levels in VASP, 4 runs (100 atoms): 180 to 271 s each on 16 vCPUs (AMD EPYC).", "r²SCAN optical spectrum in VASP, 4 runs (100 atoms): 366 to 849 s each on 16 vCPUs (AMD EPYC, Intel Xeon)."]}